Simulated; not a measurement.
{"formula": "SrZn2Sb2", "space_group": "P-3m1", "property": "point defect", "of": {"defect": "Li on Zn's site"}, "method": {"name": "r²SCAN+rVV10 supercell at one k-point, searched from several starting structures in PBEsol, corrected for its size, and set against HSE06's band edges", "program": "VASP 6.6.1, with our DFT code for the band edges and the permittivity, and pydefect 0.10.1 for the correction", "known_error": "Twenty-four acceptors' levels were 0.26 eV from measured ones on average, and mostly too deep; formation energies were 0.5 eV off for Schottky and Frenkel pairs, nearly all in halides, and a like calculation of neutral oxygen vacancies was 0.8 eV off; those tests had no host whose gap r²SCAN closes."}, "notes": ["Charges from +1 to −1 were calculated, in a supercell of 50 atoms whose images lie 10.9 Å apart. There, at one mean-value k-point, away from Γ, VASP relaxed eight defect structures with PBEsol, and then, with r²SCAN+rVV10, the best at each charge that the defect held. A relaxation stops, often at its first step in the second functional, once it is predicted to gain under 4 meV more in the first or 8 meV in the second, and that gain is counted. One that runs out of steps may have up to 50 meV left. The size correction (after Kumagai and Oba) uses a static permittivity of 18 to 21 by axis, from our DFT code's perturbation theory with r²SCAN. That functional gives this crystal next to no gap, so the permittivity is a rough one, from a coarse k-mesh that avoids the points of high symmetry."], "caution": "Some of these results are doubtful; see the notes after them.", "values": {"host_band_gap_eV": 0.38, "stable_charges": [0, -1], "transition_levels": [{"charges": "0/-1", "above_valence_band_eV": 0.01, "below_conduction_band_eV": 0.36, "kind": "shallow acceptor"}], "formation_energy_with_fermi_level_at_valence_band_top_eV": {"0": -0.09, "-1": -0.07}, "formation_energy_with_fermi_level_in_mid_gap_eV": -0.26, "growth_for_these_energies": {"favours_the_defect": "most", "chemical_potentials_from_elements_at_0_K_eV": {"Li": -1.0, "Zn": -0.2}, "in_equilibrium_with": ["solid SrZnSb₂ from the Materials Project", "solid Li₄Sr₃Sb₄ from the Materials Project", "solid LiZnSb from the Materials Project"]}}, "structure": {"cell": {"a": 4.486, "c": 7.684}, "sites": [["Sr", "1a", 0, 0, 0], ["Zn", "2d", "1/3", "2/3", 0.3669], ["Sb", "2d", "1/3", "2/3", 0.729]], "relaxed_in": "r²SCAN+rVV10", "starting_structure": "a measured one from the Crystallography Open Database"}, "ground_state": {"method": "r²SCAN+rVV10", "program": "our DFT code", "energy_above_hull_meV_per_atom": 0, "magnetic_order": "none"}, "notes_on_the_results": {"notes": ["Aligned by the mean electrostatic potential, HSE06's valence-band top lies 0.15 eV below r²SCAN+rVV10's, and its conduction-band bottom 0.25 eV above r²SCAN+rVV10's, whose bands overlap by 0.02 eV with the supercell's settings. Since its bands meet or nearly do, r²SCAN+rVV10's edges needn't be the same states as HSE06's, so whatever rests on them is rough. Spin–orbit coupling is left out, and may narrow that gap by up to a few tenths of an eV. Unless it is said below, a deep level stays put while those edges move, so its depth changes by that edge's shift.", "The level (0/−1) is shallow: no deeper state of its hole was found by a search that began in PBEsol, and a hydrogen-like model with a calculated band mass of 0.33 free-electron masses binds it by roughly 0.013 eV.", "At a charge of −1, it has 4 Sb at 2.76 Å and 3 Zn at 3.09 to 3.12 Å, where Zn had 4 Sb at 2.69 to 2.78 Å and 1 Zn at 3.30 Å.", "When neutral it costs about nothing, so it mixes freely with the host.", "With so narrow a gap in r²SCAN the bands are far from parabolic, so the band mass is rough, and so is a shallow level's depth. Only the nearest neighbours are listed, so longer bonds may be left out.", "The remaining notes are on the crystal's structure and ground state.", "Learned potentials relaxed some other structures of this formula and put them higher, and DFT didn't calculate them, so one may still be lower.", "The ground state's bands, in r²SCAN+rVV10, touch or overlap only slightly, and that functional can close a real gap."]}, "run_times": {"this_property": ["Our DFT code, r²SCAN single point, 2 runs (5 atoms): 6 s (75 k-points) and 9 s (847 k-points) on 4 vCPUs (AMD EPYC).", "Our DFT code, r²SCAN single point with band energies, 2 runs (5 atoms, 375 k-points): 7 s (bands at 9 k-points) and 15 s (bands at 203 k-points) on 4 vCPUs (AMD EPYC).", "Our DFT code, r²SCAN single point with band energies (5 atoms, 375 k-points, bands at 679 k-points): 8 s on 16 vCPUs (AMD EPYC).", "Our DFT code, HSE06 single point with band energies, 4 runs (5 atoms, 144 k-points): from 32 s (bands at 1 k-point) to 52 s (bands at 4 k-points) on 16 vCPUs (AMD EPYC), summing to 3.0 min.", "Our DFT code, r²SCAN single point with band energies (5 atoms, 196 k-points, bands at 4 k-points): 6 s on 4 vCPUs (AMD EPYC).", "Our DFT code, r²SCAN DFPT permittivity and Born charges with their ground state (5 atoms, 75 k-points): 2.4 min on 4 vCPUs (AMD EPYC).", "Our DFT code, r²SCAN DFPT Γ-point phonons with their ground state (5 atoms, 75 k-points): 4.7 min on 4 vCPUs (AMD EPYC).", "pydefect, finite-size charge corrections, 7 runs: 2 to 3 s each on 4 vCPUs (AMD EPYC), summing to 15 s.", "Its runs, timed or not, include those on the perfect crystal, and any on an element, but not those behind its hull of competing phases."]}}